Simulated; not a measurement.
{"film": "amorphous In₂O₃", "defect": "an oxygen vacancy", "method": "Plane-wave PAW DFT in VASP 6.6.1, with the potentials In_d, Ga_d_GW, Zn, O and H, at 450 eV, in a periodic amorphous cell of about 72 metal atoms, made self-consistent at the one k-point (¼, ¼, ¼). Each run begins with a rough one in PBEsol, which in a charged cell gives a BRMIX warning, as it starts from neutral atoms. Every run is a single point at a structure that r²SCAN relaxed in our DFT code, in a cell that a learned potential had quenched. A defect's structure is a minimum from a search about one site. It needn't be the lowest there, nor its charge the stable one. The cell has one defect for about 100 O, and a uniform background cancels any charge. Its O are matched to the perfect film's by the least movement, which also names any vacant site, and a distance from the defect is from the nearest of that site and its H. The O K edge is the absorption of X-rays by one O's 1s electron, in the dipole approximation, as the mean of three polarisations. The cell is made self-consistent, without spin, with a whole 1s electron or half of one taken from that O and from the cell, in the meta-GGA r²SCAN or LAK. With that density held, the empty levels are found at four special k-points. A line's energy is its level, plus the cost in total energy of the whole hole in the same functional, plus one constant for each method, which puts crystalline ZnO's highest peak at 537.6 eV, the median of seven published spectra, which span 1.1 eV. Lines are Gaussians, 1 eV wide at half height, and there are no vibrations or excitations of a second electron. Everything is for 528 to 548 eV. The edge is where the cross-section first reaches 0.25 Mb, the mean energy is weighted by it, and a peak is a maximum that stands out by 3% of the highest. An initial-state shift is the depth of r²SCAN's 1s level with no hole, less the mean in the perfect cell. For that, the levels of the half of the atoms that lie furthest from the defect are aligned with the perfect cell's. The O is the hydroxyl's, or at a vacancy the one within 4 Å whose level the vacancy changes most, up or down. It's compared with the O at the same site of the perfect film. A film's spectrum would be the mean over all its O. In, Ga and Zn count as bonded to O within 2.65, 2.35 and 2.5 Å, and to H within 2.45, 2.2 and 2.25, and H to O within 1.3.", "film's_making": "The film is modelled by 7 cubic, periodic and stoichiometric cells of 180 atoms, with no surface and no hydrogen of their own. A learned potential cooled each from a melt, at 30 K/ps from 1,900 to 700 K, at no pressure. Most compositions were cooled more slowly, but those like this one then tend to crystallise. 5 more of this film's cells were dropped for beginning to crystallise. r²SCAN relaxed the cells to zero pressure, though a cube keeps a shear stress of about 1 GPa, and aged them: it put a vacancy (neutral, and +2) or a proton at each O, or a hydride beside each metal atom, relaxed, undid that and relaxed again, and kept any form that was over 0.04 eV lower with no O–O or metal–metal bond. A wider search can still find lower ones. A sputtered or ALD film isn't made so, and its structure may differ.", "known_errors": "At three sites in r²SCAN with a whole hole, a 3×3×3 mesh in place of the four k-points changed the cross-section by 1% on average, and moved the edge and peaks by at most 0.1 eV, though a faint peak can come or go. No larger cell was tried, and no second code has repeated a spectrum.", "lab_check": "Six measured peaks of crystalline β-Ga₂O₃, In₂O₃ and Mg(OH)₂ were compared with our nearest ones. On the scale that we had fixed beforehand, from the highest peaks of ZnO and MgO, r²SCAN's with a whole hole were 1.0 eV off on average, or 30% of the peaks' spacing, which misses our bar of 15%. That matched different peaks of MgO, so after seeing the spectra we set the scale here on ZnO alone. On it the miss is 0.5 eV (15%) with a whole hole in either functional, which is no fresh test. Half a hole does as well on the oxides, but gives no separate first peak in the hydroxide. The heights weren't checked, and we found no measured spectrum of a film like these or of a defect.", "series": "O K edges: oxygen vacancies in amorphous In₂O₃", "cell": {"name": "cell 6, site 162", "atoms_with_no_defect": "In72 O108", "side_Å": 13.45, "film's_density_g/cm³": 6.77}, "charge": "0", "metals_about_the_vacant_site_in_the_perfect_film": "In4", "atoms_within_4_Å_of_the_defect_or_described_below,_by_their_numbers_in_this_cell,_xyz_in_Å": "the vacant site: 0.00 0.00 0.00; In 53: 1.17 -0.69 -1.28; In 18: -1.55 0.20 -1.44; In 17: -1.21 -1.45 1.32; O 157: 2.70 0.49 -0.14; In 40: 1.73 1.59 1.56; O 100: 0.60 -2.41 1.51; O 105: -2.47 -1.63 -0.40; O 90: -2.43 1.77 -0.30; O 122: 1.08 0.07 2.87; O 112: -2.04 0.14 2.35; O 162: -0.13 2.31 2.12; O 124: -0.74 1.96 -2.48; O 151: -0.67 -0.95 -3.06; O 132: 1.75 0.05 -3.19; O 120: 1.97 -2.50 -2.04; O 136: 2.05 3.35 0.24; In 50: -0.62 1.01 3.76", "about_this_form": ["This form is a minimum in r²SCAN, but not in HSE06. Relaxing it in HSE06 in our DFT code led to another structure, with a move of 0.8 Å and a formation energy about 0.1 eV lower. All values here, HSE06's included, are at r²SCAN's structure.", "In r²SCAN this form's highest filled level lies over the conduction edge or within 0.3 eV of it, so in a larger cell the band may take its electrons."], "O": "atom 100", "is": "the most changed O within 4 Å", "neighbours_(and_how_many_O_each_metal_has)": "In at 2.05 Å (4 O), In at 2.09 Å (5 O), In at 2.10 Å (6 O)", "from_the_defect_Å": 2.91, "in_the_perfect_film": "In at 2.05 Å (5 O), In at 2.07 Å (5 O), In at 2.09 Å (6 O)", "moved_from_there_Å": 0.16, "initial-state_shift_in_r²SCAN_eV": -0.09, "of_which_the_change_from_the_perfect_film_eV": 0.41, "absorption_in_the_perfect_film": {"cross-section_in_Mb_at_every_0.5_eV_from_528_eV": {"r²SCAN, whole hole": "0.00 0.00 0.00 0.01 0.02 0.06 0.14 0.27 0.45 0.70 0.92 1.00 0.84 0.58 0.47 0.48 0.53 0.59 0.62 0.64 0.68 0.72 0.72 0.74 0.75 0.65 0.51 0.42 0.38 0.37 0.35 0.32 0.31 0.34 0.36 0.38 0.40 0.40 0.38 0.37 0.34", "r²SCAN, half a hole": "0.00 0.00 0.01 0.02 0.06 0.12 0.19 0.28 0.44 0.67 0.88 1.00 0.96 0.76 0.59 0.57 0.60 0.63 0.68 0.74 0.79 0.81 0.83 0.93 0.94 0.80 0.66 0.57 0.52 0.47 0.41 0.37 0.39 0.41 0.42 0.46 0.46 0.45 0.44 0.40 0.38", "LAK, whole hole": "0.00 0.00 0.00 0.01 0.02 0.07 0.15 0.28 0.46 0.69 0.90 0.96 0.83 0.59 0.48 0.48 0.52 0.57 0.60 0.62 0.66 0.69 0.68 0.70 0.70 0.61 0.48 0.39 0.36 0.37 0.36 0.33 0.31 0.33 0.36 0.38 0.40 0.39 0.38 0.36 0.33"}, "peaks_in_eV_(and_Mb)": {"r²SCAN, whole hole": "533.4 (1.00), 539.8 (0.76), 546.1 (0.40)", "r²SCAN, half a hole": "533.6 (1.01), 539.8 (0.96), 545.7 (0.46)", "LAK, whole hole": "533.4 (0.97), 539.8 (0.71), 546.0 (0.40)"}, "edge_eV": {"r²SCAN, whole hole": 531.43, "r²SCAN, half a hole": 531.35, "LAK, whole hole": 531.41}, "mean_energy_eV": {"r²SCAN, whole hole": 538.54, "r²SCAN, half a hole": 538.69, "LAK, whole hole": 538.52}}, "absorption_with_the_defect": {"cross-section_in_Mb_at_every_0.5_eV_from_528_eV": {"r²SCAN, whole hole": "0.00 0.00 0.00 0.01 0.04 0.12 0.27 0.45 0.57 0.67 0.74 0.83 0.83 0.72 0.62 0.49 0.45 0.52 0.57 0.61 0.66 0.69 0.70 0.70 0.67 0.58 0.45 0.37 0.35 0.35 0.33 0.30 0.29 0.31 0.34 0.37 0.41 0.43 0.43 0.44 0.45", "r²SCAN, half a hole": "0.00 0.00 0.01 0.05 0.10 0.18 0.33 0.49 0.64 0.72 0.77 0.88 0.94 0.87 0.70 0.55 0.58 0.61 0.65 0.73 0.76 0.79 0.84 0.88 0.85 0.70 0.56 0.49 0.47 0.43 0.37 0.34 0.35 0.37 0.39 0.43 0.47 0.46 0.48 0.50 0.50", "LAK, whole hole": "0.00 0.00 0.00 0.01 0.05 0.13 0.28 0.45 0.55 0.64 0.72 0.82 0.83 0.71 0.61 0.49 0.45 0.51 0.54 0.58 0.66 0.67 0.67 0.66 0.62 0.54 0.43 0.36 0.34 0.34 0.33 0.31 0.30 0.31 0.34 0.37 0.41 0.43 0.43 0.44 0.44"}, "peaks_in_eV_(and_Mb)": {"r²SCAN, whole hole": "533.7 (0.85), 539.2 (0.70)", "r²SCAN, half a hole": "533.9 (0.94), 539.6 (0.88)", "LAK, whole hole": "533.8 (0.84), 538.4 (0.67)"}, "edge_eV": {"r²SCAN, whole hole": 530.95, "r²SCAN, half a hole": 530.74, "LAK, whole hole": 530.91}, "mean_energy_eV": {"r²SCAN, whole hole": 538.45, "r²SCAN, half a hole": 538.46, "LAK, whole hole": 538.44}}, "change_from_the_perfect_film_eV": {"edge": {"r²SCAN, whole hole": -0.47, "r²SCAN, half a hole": -0.6, "LAK, whole hole": -0.5}, "mean energy": {"r²SCAN, whole hole": -0.1, "r²SCAN, half a hole": -0.23, "LAK, whole hole": -0.08}}, "run_times": ["r²SCAN ground state, with core levels and field gradients, in VASP, 2 runs (179 to 180 atoms): 550 to 815 s each on 16 vCPUs (AMD EPYC).", "r²SCAN single point with a core hole, and its absorption at that density, in VASP, 2 runs (179 to 180 atoms): 1,880 to 2,111 s each on 16 vCPUs (AMD EPYC, Intel Xeon).", "r²SCAN single point with half a core hole, and its absorption at that density, in VASP, 2 runs (179 to 180 atoms): 1,476 to 2,254 s each on 16 vCPUs (AMD EPYC).", "LAK single point with a core hole, and its absorption at that density, in VASP, 2 runs (179 to 180 atoms): 2,282 to 2,900 s each on 16 vCPUs (AMD EPYC).", "LAK ground state, with core levels and field gradients, in VASP, 2 runs (179 to 180 atoms): 816 to 957 s each on 16 vCPUs (AMD EPYC)."]}